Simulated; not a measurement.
{"formula": "Cu2Au8Al", "space_group": "C2/m", "property": "plasma frequency and Fermi velocity", "method": {"name": "r²SCAN", "program": "The DFT code and BoltzTraP2 26.3.1", "known_error": "In our tests on 28 metals, its plasma frequencies missed the measured ones by 13% in the median and were mostly too high, most of all in the magnets Fe and FeSn, at 1.7 and 2.6 times the measured."}, "notes": ["BoltzTraP2 interpolated the bands from 7082 irreducible k-points. The sums over the Fermi surface are at 300 K, without spin–orbit coupling. The plasma frequency is Drude's, unscreened. All electrons are taken to have one mean free path λ, which isn't calculated. Correlations that make electrons heavier are left out."], "structure": {"cell": {"a": 14.035, "b": 4.173, "c": 6.456, "beta": 109.28}, "sites": [["Cu", "4i", 0.2803, 0, 0.3589], ["Au", "4i", 0.1017, 0, 0.4502], ["Au", "4i", 0.1765, 0, 0.9244], ["Au", "4i", 0.3511, 0, 0.7952], ["Au", "4i", 0.4571, 0, 0.2675], ["Al", "2a", 0, 0, 0]], "relaxed_in": "r²SCAN", "starting_structure": "a calculated one from the Alexandria database"}, "values": {"plasma_frequency_eV": 7.12, "rms_fermi_velocity_1e5_m_per_s": 10.7, "resistivity_times_mean_free_path_1e-16_ohm_m2": 10.8, "lowest_plasma_frequency_eV": 6.8, "highest_plasma_frequency_eV": 7.53, "resistivity_times_mean_free_path_along_best_axis_1e-16_ohm_m2": 9.75, "resistivity_times_mean_free_path_along_worst_axis_1e-16_ohm_m2": 11.6}, "ground_state": {"method": "r²SCAN", "program": "dft", "energy_above_hull_meV_per_atom": 30, "magnetic_order": "none"}, "notes_on_the_results": {"notes": ["The plasma frequency is 7.53 eV along b, 7.01 at 7° from a and 6.80 at 7° from the normal to the ab plane, with a root mean square of 7.12. On their own k-mesh, these sums have 0.27 states per eV and atom at the Fermi level.", "The resistivity times λ is 9.75 × 10⁻¹⁶ Ω m² along b, 11.2 at 9° from a and 11.6 at 9° from the normal to the ab plane, with a harmonic mean of 10.8."]}, "run_times": {"this_property": ["r²SCAN single point with band energies, 18 runs (11 atoms, 270 k-points): from 14 s (bands at 121 k-points) to 90 s (bands at 886 k-points) on 16 vCPUs, summing to 8.9 min.", "BoltzTraP2, band interpolation and Boltzmann transport, 4 runs (11 atoms, 5 bands): from 8 s (121 irreducible k-points) to 41 s (2,577 irreducible k-points) on 4 vCPUs (AMD EPYC), summing to 69 s.", "BoltzTraP2, band interpolation and Boltzmann transport (11 atoms, 5 bands, 7,082 irreducible k-points): 2.4 min on 32 vCPUs (Intel Xeon).", "Together these used 3.8 vCPU-hours."]}}